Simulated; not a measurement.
{"subject": "A step of wet etching: the Si–H bond of Si(AsH₂)(SiH₃)(OH)–H, attacked in water by peracetic acid, as an oxidant, with 3 further water molecules", "context": "The cluster is a free molecule that stands for one site of silicon with arsenic, with no lattice to hold it. The etchant is met in mixtures of HF, H₂O₂ and acetic acid. Clusters and etchants are crossed systematically, so this needn't be a workable etch, and one step's rate isn't a film's etch rate.", "cluster_smiles": "O[Si:1]([SiH3])([AsH2])[H:2]", "etchant_smiles": "[OH:3][O:4]C(C)=O", "numbered_atoms": "1 is the centre, 2 leaves it, and 3 or an atom like it attacks, and parts from 4. Protons on N, O, S and halogens are free to move, so the names are of the starting forms.", "total_charge": 0, "method": {"search": "A learned potential (OrbMol-v2), with a correction for the solvent that we fitted to DFT, searched at random for the complexes, intermediates and saddles, with protons passing directly or by way of the other molecules. It kept only paths on which the named etchant breaks the named bond, though a water may bind the centre too, and which leave the cluster's other bonds whole. So an attack by another of the molecules, on another bond or on a capping group may be faster. Most of that search ran on a quicker network that we taught to copy the potential, which then refined the lowest. All structures are closed shells, so no path by way of radicals, or of the solid's own electrons and holes, was searched.", "structures_and_vibrations": "B3LYP-D4 in PySCF, in a C-PCM continuum of water with SMD's radii (but at least 2 Å for metals), then converged the lowest candidates, followed each saddle downhill to both its ends by relaxations in short steps, and gave the vibrations, by differences of its forces. Its basis is def2-SVP on H to F, and def2-TZVP on heavier atoms without the main groups' f functions, with diffuse functions on N, chalcogens and halogens. Every structure, vibration and energy here is from DFT or beyond. ", "energies": "Final energies are single points by PySCF, in the def2-TZVPD basis with density fitting, in SMD's continuum of water at 25 °C, with SMD18's radii for Br and I and at least 2 Å for each metal. Elements past Kr have def2's scalar-relativistic core potentials, and there is no other relativity, no spin–orbit coupling and no counterpoise correction. The second continuum is C-PCM, with 1.2 times the van der Waals radii (1.32 Å for H, and at least 2.4 Å for metals) and no surface tensions. The values in a vacuum are on the same structures. There most ions with two or more negative charges don't bind their last electrons, which only the basis holds in. CCSD(T) is a composite estimate of its basis limit in a vacuum, with ωB97M-V's solvation energy added: Hartree–Fock in quadruple zeta, MP2's correlation extrapolated from triple and quadruple zeta (both by PySCF), and Psi4's DLPNO-CCSD(T) less its local MP2 in triple zeta, with its normal cut-offs, but for a tight one on pairs and looser ones on triples. The bases are jun-cc-pV(n+d)Z for H, B to F and Al to Cl, cc-pwCVnZ for the d block, and aug-cc-pwCVnZ less its highest diffuse shell for the heavier p block, with core potentials from Cu on. The d block's outer cores and the heavier p block's d shells are correlated, and other cores are frozen. On 14 small reactions of ours, the local approximation was 0.014 eV (0.6% of their mean size) from canonical CCSD(T) on average, and at most 0.04 eV (3%), and bound every complex a little too weakly.", "charges_and_bond_orders": "Charges, Wiberg's bond orders (both in intrinsic atomic orbitals) and frontier levels are ωB97M-V's in SMD. Atoms are numbered by their lines in that point's own structure, and angles are in degrees.", "free_energies": "A free energy adds to each method's energy the zero-point and thermal terms of a rigid rotor and harmonic oscillator, with Grimme's free-rotor entropy for soft modes, at 1 mol/L. Each state is the lowest arrangement that was found for it, with no symmetry number or entropy of conformers, so values are for one bond. Changes of conformer and of hydrogen bonds, the moves of protons away from an intermediate's centre or within the reactants' and products' complexes, and a metal's uptake of water are all taken to be fast.", "barriers_and_rates": "The barrier is the largest rise in free energy along the path, from the separate reactants, their complex, or any intermediate that is reached before that rise's top. B3LYP-D4, with estimated thermal terms, judges which minima off the path are so reached. But where such a minimum seemed deep enough to raise the barrier, and its way in lay within about 30 kJ/mol of that top, ωB97M-V at 25 °C settles it for all methods. Every method's barrier is along the path that is lowest by ωB97M-V, which needn't be its own lowest. Rates are Eyring's, with no tunnelling or recrossing. The continuum is that of pure water at 25 °C at every temperature, which is a rough stand-in for a hot or concentrated bath, and its own entropy is counted in the energy. Bringing molecules together costs a gas's entropy here, so a barrier from the separate reactants probably grows too fast with temperature, by roughly 15 kJ/mol in 100 K, and these rates give no reliable activation energy."}, "known_errors": "These calculations missed their check against measurements, in every method. On 31 measured rates of molecules in water, ωB97M-V's barriers are 13 kJ/mol (17%) off on average, which is over a hundredfold in rate. It orders 49 of 53 clearly different pairs of molecules' rates rightly, but its differences are about as far off as the measured ones are large. Against 19 etch rates of Si, Ge and their compounds, each taken as one site's barrier, it's 27 kJ/mol (30%) off, and orders only 16 of 21 clear pairs rightly, so it doesn't predict selectivities. Its 22 activation energies are 30 kJ/mol (51%) too low on average. No molecule tested an oxidation, fluoride's attack on Si, or any bond of Si or Ge but Si–O, and nothing tested HfO₂, ZrO₂, a low-k film or any III–V compound but AlN. For Si–Si and Si–H bonds, ωB97M-V's barriers are 4 kJ/mol (5%) off on average against five etch rates of silicon, in baths with no oxidant. In our oxidations by peroxides, ωB97M-V is on average 14 kJ/mol (about 12% of the barrier) above CCSD(T) at 100 highest saddles whose O–O is over 1.7 Å, by up to 49, but on average level with it at 292 shorter ones. So a barrier with a long O–O is probably too high, and its choice between two mechanisms with unlike O–O lengths is unreliable. The products' complex is the lowest oxidised form that was found, which may lie further steps beyond the last saddle. In our own tests, three new searches in place of the one, with an earlier and less thorough way of following them up, moved 102 barriers by 4 kJ/mol (6%) on average, 13 of them by over 10, and by at most 26. Converging and vibrating the structures again in a triple-zeta basis on every atom moved 21 smaller cases' barriers by 1.2 kJ/mol (1.4%) on average, and by at most 4. The forces leave out the grid's response. Adding it, on a finer grid, moved 34 structures' free energies by 0.3 kJ/mol on average (0.4% of a typical barrier), and by at most 3.", "separate_reactants": {"about": "The zero of every level is the cluster alone at 1 mol/L, and the etchant together with its waters at 1 mol/L, each in the continuum.", "cluster": {"centre": "Si2", "centre's_charge": 0.81, "centre's_neighbours": [{"atoms": "Si2–H6", "group": "H, which leaves", "length_ang": 1.491, "bond_order": 0.89, "charge": -0.17}, {"atoms": "Si2–O1", "group": "OH", "length_ang": 1.672, "bond_order": 0.74, "charge": -0.91, "hydrogen_bonds_accepted": 0, "angle_from_the_leaving_atom": 110}, {"atoms": "Si2–Si3", "group": "SiH₃", "length_ang": 2.342, "bond_order": 0.97, "charge": 0.37, "angle_from_the_leaving_atom": 111}, {"atoms": "Si2–As4", "group": "AsH₂", "length_ang": 2.384, "bond_order": 0.96, "charge": -0.08, "angle_from_the_leaving_atom": 106}], "highest_filled_eV": -8.838, "lowest_empty_eV": 0.883}, "etchant_with_its_waters": {"molecules": "C₂H₄O₃ + 3 H₂O", "highest_filled_eV": -11.032}}, "mechanism": "oxidation in one step", "lowest_path_found": [{"point": "the reactants' complex", "molecules": "C₂H₄O₃ + AsSi₂H₇O + 3 H₂O", "free_energy_at_25_C_kJ_per_mol": {"ωB97M-V": 17.1, "PBE0-D3(BJ)": 13.2, "r²SCAN-D4": 14.0, "LC-ωPBE-D3(BJ)": 16.6, "ωB97M-V in C-PCM": 26.4}, "energy_without_thermal_terms_by_ωB97M-V_kJ_per_mol": -42.0, "centre": "Si2", "centre's_charge": 0.79, "centre's_neighbours": [{"atoms": "Si2–H5", "group": "H, which leaves", "length_ang": 1.489, "bond_order": 0.91, "charge": -0.15}, {"atoms": "Si2–O1", "group": "OH", "length_ang": 1.669, "bond_order": 0.74, "charge": -0.88, "hydrogen_bonds_accepted": 1, "angle_from_the_leaving_atom": 109}, {"atoms": "Si2–Si3", "group": "SiH₃", "length_ang": 2.342, "bond_order": 0.97, "charge": 0.37, "angle_from_the_leaving_atom": 112}, {"atoms": "Si2–As4", "group": "AsH₂", "length_ang": 2.385, "bond_order": 0.95, "charge": -0.08, "angle_from_the_leaving_atom": 107}]}, {"point": "saddle 1", "what": "Between the two ends of its descents, Si2–O6 forms, H5–O6 forms, Si2–H5 breaks, O6–O7 breaks and H29 moves from O6 to O13.", "unstable_mode_per_cm": "551i", "that_mode_mostly_changes": ["H5–O6", "O6–O7"], "free_energy_at_25_C_kJ_per_mol": {"ωB97M-V": 116.1, "PBE0-D3(BJ)": 94.2, "r²SCAN-D4": 61.1, "LC-ωPBE-D3(BJ)": 131.5, "ωB97M-V in C-PCM": 126.8}, "energy_without_thermal_terms_by_ωB97M-V_kJ_per_mol": 58.5, "centre": "Si2", "centre's_charge": 0.95, "centre's_neighbours": [{"atoms": "Si2–H5", "group": "H, which leaves", "length_ang": 1.544, "bond_order": 0.65, "charge": -0.12}, {"atoms": "Si2–O1", "group": "OH", "length_ang": 1.68, "bond_order": 0.71, "charge": -0.9, "hydrogen_bonds_accepted": 1, "angle_from_the_leaving_atom": 117}, {"atoms": "Si2–Si3", "group": "SiH₃", "length_ang": 2.347, "bond_order": 0.92, "charge": 0.32, "angle_from_the_leaving_atom": 124}, {"atoms": "Si2–As4", "group": "AsH₂", "length_ang": 2.469, "bond_order": 0.78, "charge": -0.2, "angle_from_the_leaving_atom": 89}, {"atoms": "Si2–O6", "group": "O(O)", "length_ang": 1.876, "bond_order": 0.44, "charge": -0.52, "hydrogen_bonds_accepted": 1, "angle_from_the_leaving_atom": 61}], "other_changing_bonds": [{"atoms": "H5–O6", "length_ang": 1.77, "bond_order": 0.17}, {"atoms": "O6–O7", "length_ang": 1.68, "bond_order": 0.69}, {"atoms": "O13–H29", "length_ang": 1.025, "bond_order": 0.66}]}, {"point": "the products' complex", "molecules": "AsSi₂H₇O₂ + C₂H₄O₂ + 3 H₂O", "free_energy_at_25_C_kJ_per_mol": {"ωB97M-V": -428.7, "PBE0-D3(BJ)": -426.3, "r²SCAN-D4": -423.6, "LC-ωPBE-D3(BJ)": -432.5, "ωB97M-V in C-PCM": -422.5}, "energy_without_thermal_terms_by_ωB97M-V_kJ_per_mol": -494.2, "centre": "Si2", "centre's_charge": 1.16, "centre's_neighbours": [{"atoms": "Si2–H5", "group": "H(O), which leaves", "length_ang": 2.995, "bond_order": 0, "charge": 0.39}, {"atoms": "Si2–O1", "group": "OH", "length_ang": 1.666, "bond_order": 0.73, "charge": -0.9, "hydrogen_bonds_accepted": 0}, {"atoms": "Si2–Si3", "group": "SiH₃", "length_ang": 2.343, "bond_order": 0.94, "charge": 0.34}, {"atoms": "Si2–As4", "group": "AsH₂", "length_ang": 2.386, "bond_order": 0.91, "charge": -0.14}, {"atoms": "Si2–O6", "group": "OH", "length_ang": 1.647, "bond_order": 0.79, "charge": -0.93, "hydrogen_bonds_accepted": 0}], "imaginary_modes_counted_as_real_per_cm": ["11i"]}], "barrier": {"at_25_C_kJ_per_mol": {"ωB97M-V": 116.1, "PBE0-D3(BJ)": 94.2, "r²SCAN-D4": 61.1, "LC-ωPBE-D3(BJ)": 131.5, "ωB97M-V in C-PCM": 126.8}, "range_over_the_methods_kJ_per_mol": 70.4, "that_range_as_percent_of_ωB97M-V's_barrier": 61, "by_ωB97M-V_it_runs": "from the separate reactants to saddle 1", "its_parts_by_ωB97M-V_kJ_per_mol": {"energy_in_a_vacuum": 83.9, "the_continuum": -25.5, "zero_point_energy": 2.5, "thermal_enthalpy": -1.1, "minus_T_times_entropy": 56.3}, "the_same_rise_by_the_structures'_B3LYP-D4_kJ_per_mol": 94.2}, "rates": [{"celsius": 25, "barrier_by_ωB97M-V_kJ_per_mol": 116.1, "log10_of_the_rate_per_second_with_1_mol_per_L_of_etchant": {"ωB97M-V": -7.5, "PBE0-D3(BJ)": -3.7, "r²SCAN-D4": 2.1, "LC-ωPBE-D3(BJ)": -10.2, "ωB97M-V in C-PCM": -9.4}, "log10_of_the_dilute_rate_constant_from_the_separate_reactants_by_ωB97M-V_L_per_mol_s": -7.5}, {"celsius": 80, "barrier_by_ωB97M-V_kJ_per_mol": 126.9, "log10_of_the_rate_per_second_with_1_mol_per_L_of_etchant": {"ωB97M-V": -5.9, "PBE0-D3(BJ)": -2.7, "r²SCAN-D4": 2.2, "LC-ωPBE-D3(BJ)": -8.2, "ωB97M-V in C-PCM": -7.5}}], "another_path": {"mechanism": "oxidation in several steps", "points": ["the reactants' complex", {"point": "saddle 2", "what": "Between the two ends of its descents, Si2–O6 forms, H24 moves from O6 to O11 and H27 moves from O11 to O12.", "unstable_mode_per_cm": "573i", "that_mode_mostly_changes": ["O12–H27", "O11–H27"], "free_energy_at_25_C_kJ_per_mol": {"ωB97M-V": 70.2, "PBE0-D3(BJ)": 66.7, "r²SCAN-D4": 56.8, "LC-ωPBE-D3(BJ)": 67.5, "ωB97M-V in C-PCM": 80.4}, "energy_without_thermal_terms_by_ωB97M-V_kJ_per_mol": 15.9, "centre": "Si2", "centre's_charge": 0.81, "centre's_neighbours": [{"atoms": "Si2–H5", "group": "H, which leaves", "length_ang": 1.485, "bond_order": 0.89, "charge": -0.18}, {"atoms": "Si2–O1", "group": "OH", "length_ang": 1.78, "bond_order": 0.54, "charge": -0.91, "hydrogen_bonds_accepted": 1, "angle_from_the_leaving_atom": 90}, {"atoms": "Si2–Si3", "group": "SiH₃", "length_ang": 2.348, "bond_order": 0.94, "charge": 0.34, "angle_from_the_leaving_atom": 118}, {"atoms": "Si2–As4", "group": "AsH₂", "length_ang": 2.419, "bond_order": 0.89, "charge": -0.13, "angle_from_the_leaving_atom": 122}, {"atoms": "Si2–O6", "group": "O(O)", "length_ang": 1.996, "bond_order": 0.35, "charge": -0.51, "hydrogen_bonds_accepted": 1, "angle_from_the_leaving_atom": 85}], "other_changing_bonds": [{"atoms": "O6–H24", "length_ang": 1.573, "bond_order": 0.17}, {"atoms": "O11–H24", "length_ang": 1.022, "bond_order": 0.67}, {"atoms": "O11–H27", "length_ang": 1.204, "bond_order": 0.42}, {"atoms": "O12–H27", "length_ang": 1.215, "bond_order": 0.41}]}, {"point": "intermediate 1", "what": "an adduct", "molecules": "AsSi₂C₂H₁₀O₄⁻ + H₃O⁺ + 2 H₂O", "free_energy_at_25_C_kJ_per_mol": {"ωB97M-V": 67.7, "PBE0-D3(BJ)": 63.2, "r²SCAN-D4": 54.7, "LC-ωPBE-D3(BJ)": 66.8, "ωB97M-V in C-PCM": 76.8}, "energy_without_thermal_terms_by_ωB97M-V_kJ_per_mol": 9.0, "centre": "Si2", "centre's_charge": 0.84, "centre's_neighbours": [{"atoms": "Si2–H5", "group": "H, which leaves", "length_ang": 1.488, "bond_order": 0.88, "charge": -0.19}, {"atoms": "Si2–O1", "group": "OH", "length_ang": 1.806, "bond_order": 0.51, "charge": -0.89, "hydrogen_bonds_accepted": 1, "angle_from_the_leaving_atom": 88}, {"atoms": "Si2–Si3", "group": "SiH₃", "length_ang": 2.352, "bond_order": 0.94, "charge": 0.32, "angle_from_the_leaving_atom": 118}, {"atoms": "Si2–As4", "group": "AsH₂", "length_ang": 2.42, "bond_order": 0.88, "charge": -0.14, "angle_from_the_leaving_atom": 122}, {"atoms": "Si2–O6", "group": "O(O)", "length_ang": 1.907, "bond_order": 0.42, "charge": -0.56, "hydrogen_bonds_accepted": 0, "angle_from_the_leaving_atom": 88}]}, {"point": "saddle 3", "what": "Between the two ends of its descents, H5–O6 forms, Si2–H5 breaks, O6–O7 breaks and H25 moves from O11 to O10.", "unstable_mode_per_cm": "538i", "that_mode_mostly_changes": ["H5–O6", "O6–O7"], "free_energy_at_25_C_kJ_per_mol": {"ωB97M-V": 117.6, "PBE0-D3(BJ)": 95.9, "r²SCAN-D4": 63.4, "LC-ωPBE-D3(BJ)": 134.3, "ωB97M-V in C-PCM": 123.1}, "energy_without_thermal_terms_by_ωB97M-V_kJ_per_mol": 56.5, "centre": "Si2", "centre's_charge": 0.97, "centre's_neighbours": [{"atoms": "Si2–H5", "group": "H, which leaves", "length_ang": 1.542, "bond_order": 0.66, "charge": -0.14}, {"atoms": "Si2–O1", "group": "OH", "length_ang": 1.687, "bond_order": 0.69, "charge": -0.89, "hydrogen_bonds_accepted": 1, "angle_from_the_leaving_atom": 120}, {"atoms": "Si2–Si3", "group": "SiH₃", "length_ang": 2.349, "bond_order": 0.92, "charge": 0.31, "angle_from_the_leaving_atom": 124}, {"atoms": "Si2–As4", "group": "AsH₂", "length_ang": 2.482, "bond_order": 0.76, "charge": -0.22, "angle_from_the_leaving_atom": 88}, {"atoms": "Si2–O6", "group": "O(O)", "length_ang": 1.829, "bond_order": 0.48, "charge": -0.53, "hydrogen_bonds_accepted": 1, "angle_from_the_leaving_atom": 64}], "other_changing_bonds": [{"atoms": "H5–O6", "length_ang": 1.793, "bond_order": 0.16}, {"atoms": "O6–O7", "length_ang": 1.666, "bond_order": 0.7}]}, "the products' complex"], "barrier_at_25_C_kJ_per_mol": {"ωB97M-V": 117.6, "PBE0-D3(BJ)": 95.9, "r²SCAN-D4": 63.4, "LC-ωPBE-D3(BJ)": 134.3, "ωB97M-V in C-PCM": 123.1}}, "net_reaction": {"about": "That bond's reaction with the neutral reagent, between separate molecules in the continuum with no explicit water, each at 1 mol/L but for water, which is pure. The path's own products may differ from these, as by taking up water. Against eight measured equilibria, ωB97M-V's net reactions are 28 kJ/mol (109%) too favourable for the four in which HF replaces a borate's OH, and 6 (47%) off on average for the rest.", "smiles": "CC(=O)OO + O[SiH]([SiH3])[AsH2] >> CC(=O)O + O[Si](O)([SiH3])[AsH2]", "free_energy_at_25_C_kJ_per_mol": {"ωB97M-V": -439.5, "PBE0-D3(BJ)": -429.6, "r²SCAN-D4": -426.0, "LC-ωPBE-D3(BJ)": -441.0, "CCSD(T)": -447.4, "ωB97M-V in C-PCM": -435.3}, "energy_without_thermal_terms_by_ωB97M-V_kJ_per_mol": -447.8}, "other_saddles_or_held_points": {"about": "These are the structures' own B3LYP-D4 energies, with no thermal terms, above the reactants' complex. None is on the paths above.", "list": [{"between": ["intermediate 1", "an adduct"], "is_a_saddle": true, "energy_kJ_per_mol": 57.9, "changing_bonds_ang": ["O–H 1.55", "O–H 1.18", "O–H 1.25", "O–H 1.03"]}, {"between": ["the products' complex", "an adduct"], "is_a_saddle": true, "energy_kJ_per_mol": 88.7, "changing_bonds_ang": ["Si–H 1.54", "H–O 1.78", "O–O 1.68", "O–H 1.54"]}]}, "starts_in_the_search": 7233, "series": ["Si(SiH₃)(OH)R–H, in which what changes is the group R on the centre", "Si(AsH₂)(SiH₃)(OH)–H with each etchant"], "structures_ang": {"the separate cluster": ["O 1.870 1.050 0.002", "Si 0.377 0.521 -0.535", "Si -0.984 0.382 1.365", "As 0.596 -1.559 -1.680", "H 2.586 1.131 -0.648", "H -0.181 1.488 -1.523", "H -1.106 1.683 2.079", "H -0.428 -0.624 2.308", "H -2.342 -0.058 0.949", "H -0.911 -1.631 -1.917", "H 0.523 -2.383 -0.398"], "the reactants' complex": ["O 1.198 -0.153 -1.357", "Si 1.937 1.196 -0.710", "Si 1.218 3.038 -1.967", "As 1.370 1.412 1.597", "H 3.415 1.027 -0.773", "O -1.394 -0.217 -1.740", "O -1.786 0.576 -0.617", "C -1.992 -0.146 0.505", "C -2.457 0.728 1.626", "O -1.814 -1.347 0.570", "O 0.534 -1.982 2.223", "O 1.580 -2.528 -0.316", "O -0.903 -3.332 -1.242", "H 1.398 -1.058 -0.951", "H -0.253 3.193 -1.820", "H 1.878 4.264 -1.446", "H 1.539 2.903 -3.414", "H 0.221 2.380 1.354", "H 2.397 2.517 1.815", "H -0.387 -0.200 -1.656", "H -1.792 0.566 2.487", "H -2.465 1.788 1.348", "H -3.471 0.406 1.909", "H 0.838 -1.066 2.361", "H -0.361 -1.872 1.850", "H 0.776 -2.953 -0.697", "H 1.332 -2.388 0.628", "H -1.247 -4.145 -0.842", "H -1.310 -2.605 -0.724"], "saddle 1": ["O -1.619 -0.246 -0.889", "Si -0.999 -1.632 -0.169", "Si 0.337 -2.982 -1.547", "As -3.131 -2.877 -0.160", "H -0.987 -1.676 1.374", "O 0.411 -0.794 0.740", "O 1.779 -0.059 0.100", "C 1.597 0.933 -0.728", "C 2.891 1.603 -1.128", "O 0.506 1.327 -1.147", "O 1.102 3.251 1.718", "O -2.659 1.471 1.009", "O -0.395 1.200 2.187", "H -0.892 0.414 -1.036", "H 0.577 -4.288 -0.871", "H 1.669 -2.405 -1.886", "H -0.372 -3.268 -2.825", "H -2.988 -3.487 -1.554", "H -2.526 -4.102 0.524", "H -1.328 1.378 1.789", "H 2.920 2.588 -0.635", "H 3.771 1.022 -0.827", "H 2.887 1.762 -2.216", "H 1.144 3.453 0.769", "H 0.202 2.004 1.984", "H 2.023 3.087 1.978", "H -3.407 1.101 1.504", "H -2.478 0.828 0.280", "H -0.035 0.396 1.662"], "the products' complex": ["O 0.820 1.367 -0.506", "Si -0.083 0.732 -1.753", "Si -0.802 2.564 -3.026", "As -1.826 -0.565 -0.768", "H 0.003 2.551 0.625", "O 0.809 -0.243 -2.735", "O 0.929 -0.248 1.659", "C -0.042 -0.384 2.416", "C -0.378 -1.688 3.071", "O -0.876 0.593 2.678", "O -0.502 2.845 1.416", "O 2.207 -2.462 0.620", "O 1.167 -2.746 -1.880", "H 0.956 0.788 0.287", "H 0.337 3.339 -3.592", "H -1.654 2.095 -4.151", "H -1.612 3.477 -2.176", "H -2.561 0.671 -0.260", "H -2.625 -0.614 -2.068", "H 0.957 -1.187 -2.442", "H 0.525 -2.296 3.198", "H -0.888 -1.532 4.030", "H -1.067 -2.224 2.396", "H -0.659 1.460 2.187", "H 0.081 3.466 1.879", "H 3.154 -2.260 0.585", "H 1.791 -1.670 1.036", "H 1.540 -2.668 -0.964", "H 0.299 -3.162 -1.762"], "saddle 2": ["O 2.593 1.024 -0.141", "Si 0.889 0.651 0.214", "Si 0.907 1.085 2.521", "As 0.021 2.355 -1.267", "H 1.114 -0.747 -0.231", "O -1.039 0.138 0.262", "O -1.181 -1.017 1.120", "C -2.319 -1.008 1.838", "C -2.368 -2.188 2.766", "O -3.170 -0.145 1.746", "O -1.396 -0.945 -2.068", "O 0.409 -0.466 -3.602", "O 2.785 0.119 -2.681", "H 2.854 1.951 -0.032", "H -0.449 1.229 3.119", "H 1.646 2.354 2.789", "H 1.616 0.020 3.291", "H 0.965 3.413 -0.704", "H -1.139 2.803 -0.386", "H 1.314 -0.251 -3.190", "H -3.376 -2.625 2.736", "H -2.183 -1.820 3.788", "H -1.614 -2.944 2.514", "H -1.283 -0.511 -1.150", "H -1.443 -1.904 -1.922", "H 0.149 0.324 -4.107", "H -0.469 -0.701 -2.797", "H 2.805 0.467 -1.747", "H 3.363 -0.660 -2.678"], "intermediate 1": ["O 1.975 1.531 0.078", "Si 0.369 0.940 0.654", "Si 0.789 1.371 2.927", "As -0.847 2.562 -0.668", "H 0.720 -0.407 0.128", "O -1.397 0.292 0.965", "O -1.332 -0.946 1.714", "C -1.620 -2.034 0.994", "C -1.554 -3.277 1.832", "O -1.910 -2.016 -0.192", "O -1.502 -0.438 -2.371", "O 0.857 -0.902 -3.098", "O 2.416 0.898 -2.411", "H 2.140 2.476 0.220", "H 1.428 2.710 3.091", "H 1.745 0.389 3.523", "H -0.427 1.362 3.789", "H 0.066 3.729 -0.316", "H -1.899 2.936 0.366", "H 1.531 -0.119 -2.797", "H -0.834 -3.969 1.369", "H -2.544 -3.758 1.817", "H -1.258 -3.064 2.866", "H -1.590 0.516 -2.197", "H -1.666 -0.885 -1.504", "H 0.859 -0.948 -4.070", "H -0.127 -0.692 -2.788", "H 2.282 1.157 -1.440", "H 3.331 0.583 -2.481"], "saddle 3": ["O -1.243 -0.322 -0.912", "Si -0.569 -1.526 0.059", "Si 0.828 -3.039 -1.070", "As -2.664 -2.853 0.153", "H -0.631 -1.402 1.594", "O 0.730 -0.506 0.846", "O 2.014 0.182 0.036", "C 1.759 1.219 -0.704", "C 2.985 1.797 -1.362", "O 0.633 1.706 -0.890", "O -1.026 2.613 0.991", "O -3.074 1.232 0.384", "O 0.101 1.275 2.818", "H -0.642 0.447 -1.021", "H 1.006 -4.263 -0.238", "H 2.191 -2.528 -1.397", "H 0.193 -3.467 -2.348", "H -2.459 -3.626 -1.151", "H -2.042 -3.963 0.999", "H 0.424 0.576 2.192", "H 2.837 1.758 -2.453", "H 3.065 2.855 -1.068", "H 3.900 1.259 -1.088", "H -0.604 2.142 1.817", "H -0.405 2.366 0.248", "H -1.912 2.118 0.774", "H -2.585 0.580 -0.178", "H -3.707 1.671 -0.206", "H 0.896 1.702 3.174"]}, "run_times": ["search by a learned potential (OrbMol-v2) plus a model of solvation (29 atoms): 583 s on 32 vCPUs (AMD EPYC).", "convergence of saddles, with the descents to their ends, by B3LYP-D4 in C-PCM water, in PySCF, 5 runs (29 atoms): 734 to 1,251 s each on 16 vCPUs (AMD EPYC, Intel Xeon).", "relaxation of the lowest candidates by B3LYP-D4 in C-PCM water, in PySCF, 3 runs (29 atoms): 416 to 546 s each on 16 vCPUs (AMD EPYC).", "vibrations by B3LYP-D4 in C-PCM water, in PySCF, 6 runs (29 atoms): 579 to 828 s each on 32 vCPUs (AMD EPYC, Intel Xeon).", "def2-TZVPD single points in PySCF, in four functionals in SMD water, and in ωB97M-V also in C-PCM and a vacuum, 7 runs (29 atoms): 649 to 971 s each on 8 vCPUs (AMD EPYC, Intel Xeon).", "search by a learned potential (OrbMol-v2) plus a model of solvation, 3 runs (11 to 18 atoms): 32 to 634 s each on 16 vCPUs (AMD EPYC).", "relaxation of the lowest candidates by B3LYP-D4 in C-PCM water, in PySCF, 5 runs (8 to 18 atoms): 30 to 246 s each on 4 vCPUs (AMD EPYC).", "vibrations by B3LYP-D4 in C-PCM water, in PySCF, 4 runs (8 to 12 atoms): 50 to 216 s each on 4 vCPUs (AMD EPYC).", "vibrations by B3LYP-D4 in C-PCM water, in PySCF (18 atoms): 214 s on 16 vCPUs (AMD EPYC).", "search by a learned potential (OrbMol-v2) plus a model of solvation, 2 runs (8 to 9 atoms): 22 to 279 s each on 4 vCPUs (AMD EPYC).", "def2-TZVPD single points in PySCF, in four functionals in SMD water, and in ωB97M-V also in C-PCM and a vacuum, 5 runs (8 to 18 atoms): 44 to 325 s each on 4 vCPUs (AMD EPYC)."]}